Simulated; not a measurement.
{"formula": "Pb3Bi2O8", "space_group": "C2/m", "property": "spin–orbit splittings at the band edges", "method": {"name": "r²SCAN with spin–orbit coupling", "program": "dft", "known_error": "In our tests on 11 semiconductors with no atom heavier than tellurium, r²SCAN's split-off energies were typically 5% under the measured ones (in Carrier and Wei, arXiv:cond-mat/0403409), while its gaps are usually too narrow, and its spin splittings have had only one test against measurement (Sakano et al., arXiv:1205.3005)."}, "notes": ["The bands, and so the gap, were made self-consistent with spin–orbit coupling, with no atom moved.", "The crystal has an inversion, which with time reversal keeps every level twofold, so no band's spins are split.", "Coordinates of k are in the reciprocal axes of the conventional cell.", "The remaining notes are on the crystal's structure and ground state.", "The gap in r²SCAN is typically 20 to 30% too narrow, by our tests."], "values": {"r²SCAN_gap_without_the_coupling_eV": 1.67, "r²SCAN_gap_with_the_coupling_eV": 1.59, "valence_top_at": "zone-boundary point k = (0.5, 0.5, 0)", "conduction_bottom_at": "near k = (1.21, 0, −0.31)", "valence_spin_splitting_meV": 0, "valence_spin_splitting_coefficient_α_eV_Å": 0, "conduction_spin_splitting_meV": 0, "conduction_spin_splitting_coefficient_α_eV_Å": 0}, "structure": {"cell": {"a": 12.191, "b": 6.483, "c": 6.132, "beta": 113.36}, "sites": [["Pb", "2a", 0, 0, 0], ["Pb", "4h", 0, 0.2604, 0.5], ["Bi", "4i", 0.27, 0, 0.848], ["O", "4i", 0.1073, 0, 0.4503], ["O", "4i", 0.4117, 0, 0.6095], ["O", "8j", 0.1344, 0.2291, 0.8686]], "relaxed_in": "r²SCAN", "starting_structure": "a calculated one from the Alexandria database"}, "ground_state": {"method": "r²SCAN", "program": "dft", "energy_above_hull_meV_per_atom": 100, "magnetic_order": "none"}, "notes_on_the_results": {"notes": ["Without the coupling, neither edge is a threefold level that lies clear of the other bands, so no split-off energy is given."]}, "run_times": {"this_property": ["r²SCAN+SOC single point with band energies (13 atoms, 48 k-points, with a search for the band edges over many further k-points): 15 s on 16 vCPUs (Intel Xeon)."]}}